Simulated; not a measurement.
{"formula": "SbAs", "space_group": "C2/m", "property": "optical response and colour of a metal", "method": {"name": "r²SCAN+rVV10", "program": "dft", "known_error": "In our tests on 21 metals, its reflectance near 633 nm missed the measured one by 4 percentage points in the median, but by 19 to 28 in copper, TiN and AuAl₂, and in an earlier test by 38 in VN."}, "notes": ["The spectrum is that of independent particles, without local fields or spin–orbit coupling. The free electrons' damping isn't calculated, but taken as 0.1 eV. The transitions between bands are smeared by 0.1 eV, and their lifetimes, which would smooth peaks and dips, are left out.", "A reflectance is a flat surface's at normal incidence, and the colour is that of its mirror reflection in daylight. They and ε are means over polarisations. The film is free-standing and has that mean ε, and the sunlight is AM1.5G. The sphere is far smaller than the wavelength, and a value for a range is a mean over photon energy.", "Local fields would change ε most for light polarised perpendicular to its layers."], "caution": "Some of these results are doubtful; see the notes after them.", "structure": {"cell": {"a": 11.753, "b": 3.977, "c": 4.683, "beta": 91.81}, "sites": [["Sb", "4i", 0.1198, 0, 0.0861], ["As", "4i", 0.3969, 0, 0.5321]], "relaxed_in": "r²SCAN+rVV10", "starting_structure": "a calculated one from the Alexandria database"}, "values": {"unscreened_plasma_energy_of_free_electrons_eV": null, "polarisation_of_plasmon_and_onset": "none, as they are those of the mean ε", "lowest_plasmon_eV": null, "interband_onset_eV": null, "reflectance_percent": {"450 nm": 52, "550 nm": 52, "633 nm": 51, "650 nm": 50}, "permittivity_at_633_nm": {"ε1": 24, "ε2": 21}, "interband_ε2": {"0.5 eV": 7.7, "0.75 eV": 9.9, "1 eV": 8.7, "1.25 eV": 8.5, "1.5 eV": 12, "2 eV": 22, "3 eV": 24, "5 eV": 9.7}, "colour_CIELAB": {"L*": 77, "a*": -1, "b*": 0, "C*": 1}, "sunlight_absorbed_by_an_opaque_piece_percent": 51, "daylight_through_a_10_nm_film_percent": 16, "width_of_hyperbolic_range_eV": 0.0, "absorption_of_a_small_sphere_in_water_um2_per_um3": {"400 to 700 nm": 7.1, "700 to 1350 nm": 1.9}, "mean_interband_ε2_from_800_to_2500_nm": 9.3}, "ground_state": {"method": "r²SCAN+rVV10", "program": "dft", "energy_above_hull_meV_per_atom": 28, "magnetic_order": "none"}, "notes_on_the_results": {"notes": ["In this method it is a semimetal, whose few free carriers depend on how the Fermi level is smeared. Their plasma energy comes out about 1.2 eV (1.3 at 15° from a, 1.2 at 16° from c and 1.0 along b), which is too rough to count as a value, and the plasmon gets none either.", "Up to 8 eV, the mean ε₂ of the transitions between bands has a local peak of 27 at 2.4 eV. It is already over 1 at 0.3 eV, the lowest energy that is looked at, so no onset is given.", "At 633 nm, by axis, ε is 16 + 16i at 4° from a, 26 + 18i nearly perpendicular to the ab plane and 30 + 29i along b. Depending on the polarisation, the reflectance runs from 46 to 56%, a contrast of 10 points.", "The absorption of a small sphere of it in water has no strong, clear peak between 0.5 and 5 eV, but rises to 53 μm² per μm³ by 5 eV. The sphere's plasmon needs ε₁ near −3.5 and a small ε₂.", "From 3.13 eV to 4.13 eV, ε₁ is negative for one polarisation and positive for another. But to count as hyperbolic it has to be larger in size than ε₂ in both, and no such range is 0.05 eV wide. Within that stretch it comes nearest at 3.42 eV, where ε is −6.8 + 25i along b and 5.3 + 19i at 5° from a.", "The remaining notes are on the crystal's structure and ground state.", "The crystal lies 28 meV per atom above another structure of this formula, one from the Materials Project in space group R3m."]}, "run_times": {"this_property": ["r²SCAN+rVV10 single point with independent-particle optics (4 atoms, 576 k-points, 62 bands, k·p interpolation between the k-points): 74 s on 4 vCPUs (Intel Xeon)."]}}